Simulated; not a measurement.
{"formula": "MnSnF4", "space_group": "C2", "property": "one free layer's structure and bands, and the energy to peel it off the crystal", "method": {"name": "r²SCAN+U+rVV10 (U = 1.7 eV on Mn), with HSE06 for the gap that is marked so", "program": "dft", "known_error": "Layers with moments or a Hubbard U are all but untested against measurement, and in our tests of r²SCAN+rVV10 on others its exfoliation energies lay within the wide scatter of measurements for three crystals and 35% under the one measurement for a fourth, the gaps of 11 monolayers were on average a fifth narrower than tunnelling spectra give on a substrate (which itself narrows them), and the ionisation energies of three dichalcogenides were within 0.15 eV of the usual values on a substrate, so that with the narrow gaps their affinities came out 0.4 to 0.6 eV too large, while wide-gap BN's ionisation energy was 1.5 eV too small. Those tests were all without HSE06."}, "notes": ["X lies along the layer's a, and Y along its b.", "Here k is in the reciprocal vectors of the layer's cell.", "The layer's gap and levels depend on the Hubbard U, and on the program: in our tests on three such layers, two programs' gaps differed by 0.03 to 0.5 eV.", "The layer's other figures leave out spin–orbit coupling.", "The free layer keeps the order of spins that it has within the crystal, and no other was tried.", "The layer was relaxed with about 14 Å of vacuum between its images, keeping its symmetry, and wasn't tested for distortions or unstable vibrations. Its cell is converged to about 0.3% by its stress, with any steps made between relaxations in fixed cells.", "The space group and the ground state are the bulk crystal's, as are the sizes of the errors in the later notes, though their warnings about the method hold for the layer too.", "The remaining notes are on the crystal's structure and ground state.", "In our tests on five chlorides and bromides, the gap in r²SCAN with a U was up to 1.5 eV too narrow. We have tested no fluoride, whose gap may be several eV too narrow.", "r²SCAN+U+rVV10 can choose the wrong magnetic order, or give one to a crystal that really has none."], "caution": "Some of these results are doubtful; see the notes after them.", "values": {"exfoliation_energy_meV_per_Å2": 27.5, "exfoliation_energy_meV_per_atom": 66, "exfoliation_energy_without_relaxing_the_layer_meV_per_Å2": 39.2, "layer_band_gap_eV": 4.26, "layer_gap_is_direct": null, "layer_least_direct_gap_within_one_spin_eV": 4.27, "layer_least_direct_gap_at": "X", "layer_band_gap_hse06_eV": 5.09, "layer_band_gap_with_spin_orbit_eV": 4.24, "layer_ionisation_energy_eV": 5.86, "layer_electron_affinity_eV": 1.6, "layer_magnetic_order": "ferrimagnetic", "layer_net_moment_μB_per_formula_unit": 0.0, "layer_thickness_between_outermost_nuclei_Å": 4.91, "layer_strain_when_freed_percent": {"least": -1.8, "greatest": 2.2}, "layer_spacing_in_the_crystal_Å": 6.27, "shortest_contact_between_layers_Å": 2.59}, "structure": {"free_layer": {"layer_group_in_its_standard_setting": "p211", "cell": {"a": 5.337, "b": 5.409, "gamma": 90.0}, "columns": ["element", "x", "y", "height_Å", "moment_within_its_sphere_μB"], "atoms": [["Mn", 0.0, 0.0727, 0.0, 4.26], ["Mn", 0.5, 0.5178, 0.0, -4.22], ["Sn", 0.0493, 0.6222, -2.453, 0.0], ["Sn", 0.9507, 0.6222, 2.453, 0.0], ["F", 0.8454, 0.9279, -1.779, 0.02], ["F", 0.7513, 0.4461, -1.534, -0.02], ["F", 0.2231, 0.3188, -1.116, 0.0], ["F", 0.259, 0.7869, -0.837, -0.01], ["F", 0.741, 0.7869, 0.837, -0.01], ["F", 0.7769, 0.3188, 1.116, 0.0], ["F", 0.2487, 0.4461, 1.534, -0.02], ["F", 0.1546, 0.9279, 1.779, 0.02]], "relaxed_in": "r²SCAN+U+rVV10 (U = 1.7 eV on Mn)"}, "bulk_crystal": {"cell": {"a": 13.244, "b": 5.507, "c": 5.222, "beta": 108.71}, "sites": [["Mn", "2a", 0, 0, 0], ["Mn", "2b", 0, 0.4553, 0.5], ["Sn", "4c", 0.2067, 0.5667, 0.2239], ["F", "4c", 0.0597, 0.7198, 0.296], ["F", "4c", 0.0808, 0.2432, 0.2954], ["F", "4c", 0.1328, 0.3985, 0.851], ["F", "4c", 0.1539, 0.8794, 0.9701]], "relaxed_in": "r²SCAN+U+rVV10 (U = 1.7 eV on Mn)", "starting_structure": "a calculated one from the Alexandria database"}}, "ground_state": {"method": "r²SCAN+U+rVV10", "program": "dft", "energy_above_hull_meV_per_atom": 37, "magnetic_order": "ferrimagnetic"}, "notes_on_the_results": {"notes": ["The layer's gap comes out indirect, with its valence top at a point near k = (0.23, 0.5) and its conduction bottom at X, but by under 0.1 eV, too little for the method to settle.", "In HSE06, by the DFT code, at the same positions and without spin–orbit coupling, the layer's gap is 5.09 eV. The crystal's gap in HSE06 is 4.54 eV.", "In the DFT code's r²SCAN+U+rVV10, the layer's gap is 4.24 eV with spin–orbit coupling and 4.26 eV without. The run with the coupling was started with the spins along the layer's normal.", "The shortest contact between the crystal's layers is Sn–F, which may be partly a chemical bond, unlike those in the van der Waals crystals of our tests.", "The remaining notes are on the crystal's structure and ground state.", "Another structure of this formula, one from Alexandria in space group P-1, lies 23 meV per atom below the crystal.", "Its opposed Mn moments are equal, as in an antiferromagnet, and it counts as ferrimagnetic only because no symmetry relates their sites."]}, "run_times": {"this_property": ["r²SCAN+U+rVV10 single point, 6 runs (12 atoms, 100 k-points, spin-polarised): 10 to 15 s each on 16 vCPUs (AMD EPYC), summing to 76 s.", "r²SCAN+U+rVV10 single point, 2 runs (12 atoms, spin-polarised, cell with vacuum): 24 s (25 k-points) and 27 s (20 k-points) on 4 vCPUs (AMD EPYC).", "r²SCAN+U+rVV10 relaxation in a fixed cell, 5 runs (12 atoms, 20 k-points, spin-polarised, cell with vacuum): from 11 s (5 steps) to 20 s (7 steps) on 16 vCPUs (AMD EPYC), summing to 86 s.", "r²SCAN+U+rVV10 single point with band energies, 7 runs (12 atoms, spin-polarised, cell with vacuum): from 11 s (12 k-points, bands at 14 k-points) to 33 s (25 k-points, bands at 53 k-points) on 16 vCPUs (AMD EPYC), summing to 2.6 min.", "HSE06 single point with band energies, 2 runs (12 atoms, spin-polarised): 28 s (32 k-points, bands at 4 k-points) and 63 s (12 k-points, bands at 5 k-points, cell with vacuum) on 16 vCPUs (AMD EPYC).", "r²SCAN+U+rVV10+SOC single point with band energies (12 atoms, 12 k-points, bands at 14 k-points, cell with vacuum): 21 s on 16 vCPUs (AMD EPYC).", "Together these used 2.0 vCPU-hours."]}}